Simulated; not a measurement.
{"material": "amorphous Al₅₇Si₂₃Mg₂₀ oxide", "nominal_atomic_percent": {"Al": 22.66, "Mg": 7.95, "O": 60.24, "Si": 9.15}, "how_its_cells_were_made": "The learned potential PET-MAD-S 1.6 cooled 6 melts of about 98 atoms (starting temperature 3600 to 4500 K) at 80 to 98 K/ps, with its pressure corrected to DFT's, to 45% of their starting temperature, and then to 300 K in a few ps. VASP, in r²SCAN+rVV10 without spin, then relaxed each glass's atoms and volume at 0 K. Springs kept the hot anions from pairing. So fast a quench leaves more disorder than a real glass has, and the composition may really crystallise or unmix.", "cell": "Number 6 of 6. One cell's values scatter about the glass's.", "atoms_in_the_cell": {"Al": 22, "Mg": 7, "O": 58, "Si": 9}, "structure": {"method": "A learned potential's quench, last relaxed in r²SCAN+rVV10 by our DFT code.", "cubic_cell_side_angstrom": 10.247, "positions_angstrom": {"Al": [[6.25, 9.0, 2.65], [8.09, 4.27, 9.07], [5.98, 4.35, 6.63], [8.51, 3.72, 6.22], [3.51, 7.64, 5.43], [5.79, 2.56, 2.52], [5.63, 1.75, 5.5], [6.88, 1.3, 8.03], [1.35, 3.07, 6.67], [4.82, 1.48, 0.16], [2.51, 2.66, 2.42], [8.14, 2.32, 0.48], [5.1, 9.53, 7.61], [6.32, 7.43, 5.49], [2.86, 9.38, 9.58], [4.59, 4.64, 4.23], [10.18, 7.52, 0.08], [0.48, 4.4, 0.69], [2.5, 6.74, 0.18], [8.09, 1.25, 3.45], [0.78, 1.09, 4.22], [2.39, 5.74, 3.31]], "Mg": [[4.96, 4.51, 0.78], [1.71, 9.78, 6.9], [9.64, 0.96, 6.6], [1.75, 1.87, 9.65], [7.86, 7.66, 8.35], [7.27, 5.62, 3.64], [1.57, 8.24, 2.92]], "O": [[2.87, 8.94, 4.36], [9.27, 8.65, 9.31], [6.23, 5.62, 5.36], [8.35, 6.25, 9.66], [1.55, 4.65, 5.95], [5.56, 0.56, 9.03], [4.87, 3.42, 5.44], [9.96, 8.07, 1.75], [4.8, 9.95, 2.83], [1.66, 3.1, 0.91], [4.14, 0.88, 5.15], [7.94, 9.81, 2.84], [3.16, 0.66, 0.08], [9.16, 0.84, 0.29], [6.99, 2.73, 6.42], [1.55, 8.27, 9.99], [3.35, 5.26, 9.86], [6.48, 1.73, 3.9], [3.91, 8.04, 10.19], [8.77, 4.22, 4.49], [2.36, 3.22, 8.17], [7.76, 7.92, 6.42], [2.22, 7.25, 6.54], [0.34, 9.8, 3.37], [6.5, 1.77, 1.12], [4.21, 2.4, 1.8], [1.2, 6.61, 4.25], [7.95, 6.33, 2.06], [9.23, 1.28, 4.73], [9.86, 2.97, 6.99], [4.55, 3.08, 9.62], [9.43, 3.63, 10.07], [7.69, 4.84, 7.42], [0.81, 5.97, 10.21], [2.42, 1.0, 3.23], [7.49, 2.59, 9.02], [2.53, 6.79, 1.95], [6.01, 8.21, 8.63], [0.71, 0.45, 8.6], [4.95, 8.21, 6.22], [1.37, 1.36, 5.94], [6.34, 8.8, 0.94], [3.79, 6.22, 4.41], [5.76, 4.34, 2.87], [5.81, 6.39, 0.37], [7.04, 4.33, 0.41], [10.16, 9.24, 6.26], [9.94, 6.58, 6.37], [3.34, 9.54, 7.89], [8.65, 2.61, 2.38], [6.35, 7.72, 3.79], [0.04, 4.81, 2.34], [6.1, 0.44, 6.65], [8.41, 0.37, 7.99], [3.06, 4.14, 3.28], [9.05, 7.87, 4.22], [4.68, 4.79, 7.68], [0.78, 2.74, 3.55]], "Si": [[7.37, 5.9, 0.7], [9.69, 3.63, 3.24], [9.3, 8.87, 2.97], [9.46, 0.03, 9.2], [9.28, 7.98, 5.82], [3.65, 0.09, 3.88], [1.19, 6.2, 5.85], [3.67, 4.1, 8.72], [5.51, 7.94, 10.15]]}}, "density": {"method": "The volume that VASP's r²SCAN+rVV10 gave after the learned potential's quench.", "known_error": "It was 4% from the measured density (root mean square) in 45 oxide glasses and dense films.", "g_per_cm3": 3.0}, "thermal_conductivity": {"method": "Calculated by the harmonic theory of Allen and Feldman, in r²SCAN+rVV10 without spin, by our plane-wave PAW DFT code. That relaxed the cell's atoms again at its volume, to 0.003 eV/Å, and found its force constants by perturbation theory, at 500 eV and Γ. They were interpolated to 4×4×4 wavevectors, with the long-ranged forces of the Born charges. A mode's diffusivity sums its couplings to the others by the heat flux, and we gave that sum's delta function a Gaussian's standard deviation of 1.5 meV, which is four spacings of the lower half of the modes. The modes have Bose–Einstein statistics, and the structure is frozen at every temperature. Anharmonicity, the long free paths of sound waves, any electrons' heat and a film's interfaces are left out.", "known_error": "It usually reads low, and it failed its check on films. For about 55 bulk oxide glasses at room temperature, it gave a median 0.8 of the measured value, and 0.65 to 1.1 for eight in ten. About a quarter of those were measured as diffusivities, which we multiplied by our own heat capacities. For 19 oxide and nitride films the median was 0.8 too, but that range was 0.5 to 1.6, and it predicted the changes between one laboratory's films no better than assuming none. In–Zn and In–Ga–Zn oxides read 0.45 to 0.75, and no oxide of Hf or Zr could be checked. Other temperatures are nearly unchecked, and the cold values can be much lower still, as Si₃N₄'s was at 100 K.", "at_300_k_w_per_m_k": 1.31, "along_x_y_and_z_at_300_k_w_per_m_k": [1.39, 1.34, 1.21], "by_temperature_w_per_m_k": {"100 K": 0.533, "150 K": 0.824, "200 K": 1.04, "250 K": 1.2, "300 K": 1.31, "400 K": 1.46, "500 K": 1.55, "600 K": 1.6}}, "dielectric_response": {"method": "Perturbation theory in r²SCAN+rVV10 by our DFT code, on a shifted 2×2×2 mesh, with the ions' part from the harmonic modes at Γ. One soft mode can dominate that part in a cell.", "known_error": "These weren't themselves checked against measurements. In 356 oxide cells both constants were a median 2% above those of a method in VASP, whose static constant erred by about 25% against measured oxides. That one was 1.6 to 1.8 times too high for five of nine films with much La or Zr, and only 0.4 to 0.6 of the four highest measured constants, those of Nb₂O₅, SrTa₂O₆, LaLuO₃ and a bismuth borate.", "electronic_dielectric_constant": 2.7, "static_dielectric_constant": 10.4, "mean_born_charges_e": {"Al": 2.76, "Mg": 2.07, "O": -1.77, "Si": 3.08}}, "run_times": ["r²SCAN+rVV10 relaxation, perturbation theory with a field and Allen–Feldman sums in our DFT code (96 atoms): 331 s on 16 vCPUs (AMD EPYC)."]}